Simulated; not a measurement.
{"formula": "MnSn2SbSe5", "space_group": "Cmc2_1", "property": "orbital make-up of the electronic states", "method": {"name": "r²SCAN+rVV10, with Löwdin's projections of the states", "program": "our DFT code", "known_error": "In our tests on 61 crystals, our DFT code and VASP agreed within 0.05 eV on a centre and 1 point on a share nine times in ten, but another choice of orbitals often changes a share by 10 to 60% of itself, and typically moves a centre by 0.1 eV, or by 0.3 for an early metal's d and 0.7 for a metal's p."}, "notes": ["Our DFT code projects the states on free atoms' orbitals, made orthogonal by Löwdin's method, and our own script averages over energy, so counts and shares are approximate.", "A shell's centre is the mean energy of the middle 80% of its filled states, over all its element's atoms, and its marks are the means around their 10% and 90% points. Its count includes its share of the bonds, so a formally empty shell has one too.", "Energies are from the valence-band top, and states are counted down to −12 eV, or −17 for Sn 5s, Sn 5p, Sb 5s, Sb 5p and Se 4p. A shell may have gaps between its marks, so its centre is a mean and needn't be a level. Weight in a distant band can pull a mark far out, and the centre too.", "The shares of the highest filled and the lowest empty state are means over any states that are degenerate with them. Those within 0.3 eV can differ, since a flatter band nearby can outweigh that state.", "The rest of the states lies in shells that aren't named, such as most elements' outer s, or in no orbital, as between the atoms. Most metals' empty p shells aren't projected on, so their neighbours' counts and shares take in part of that weight.", "These states are calculated without spin–orbit coupling, which would split Sb 5p, Se 4p and Sn 5p.", "The remaining notes are on the crystal's structure and ground state.", "r²SCAN+rVV10 can choose the wrong magnetic order, or give one to a crystal that really has none."], "caution": "The crystal's structure or ground state is in some doubt; see the notes after the results.", "structure": {"cell": {"a": 4.024, "b": 17.89, "c": 12.804}, "sites": [["Mn", "4a", 0, 0.0339, 0], ["Sn", "4a", 0, 0.3725, 0.1682], ["Sn", "4a", 0, 0.3916, 0.781], ["Sb", "4a", 0, 0.2832, 0.4576], ["Se", "4a", 0, 0.021, 0.676], ["Se", "4a", 0, 0.0979, 0.4347], ["Se", "4a", 0, 0.156, 0.0934], ["Se", "4a", 0, 0.2354, 0.8033], ["Se", "4a", 0, 0.4226, 0.3908]], "relaxed_in": "r²SCAN+rVV10", "starting_structure": "a calculated one from the Alexandria database"}, "values": {"filled_shells": {"Mn 3d": {"electrons_per_atom": 5.3, "centre_eV": -3.3, "lower_mark_eV": -4.5, "upper_mark_eV": -1.5}, "Sn 5s": {"electrons_per_atom": 1.9, "centre_eV": -5.75, "lower_mark_eV": -8.7, "upper_mark_eV": -0.8}, "Sn 5p": {"electrons_per_atom": 1.8, "centre_eV": null, "lower_mark_eV": null, "upper_mark_eV": -0.9}, "Sb 5s": {"electrons_per_atom": 1.9, "centre_eV": -8.56, "lower_mark_eV": -12.8, "upper_mark_eV": -1.8}, "Sb 5p": {"electrons_per_atom": 2.5, "centre_eV": null, "lower_mark_eV": null, "upper_mark_eV": -1.6}, "Se 4p": {"electrons_per_atom": 4.5, "centre_eV": -2.86, "lower_mark_eV": -5.7, "upper_mark_eV": -0.9}}, "shares_within_0.3_eV_of_the_valence_band_top_percent": {"Se 4p": 62, "Sn 5s": 16, "Sn 5p": 8, "Mn 3d": 5, "Sb 5s": 3, "Sb 5p": 2, "the rest": 3}, "shares_within_0.3_eV_of_the_conduction_band_bottom_percent": {"Se 4p": 58, "Mn 3d": 24, "Sn 5p": 6, "Sn 5s": 3, "Sb 5p": 2, "Sb 5s": 2, "the rest": 6}, "shares_of_the_highest_filled_state_percent": {"Se 4p": 62, "Sn 5s": 20, "Sn 5p": 6, "Mn 3d": 4, "Sb 5p": 2, "Sb 5s": 1, "the rest": 4}, "shares_of_the_lowest_empty_state_percent": {"Se 4p": 53, "Mn 3d": 25, "Sn 5p": 9, "Sb 5s": 3, "Sn 5s": 2, "Sb 5p": 1, "the rest": 8}}, "ground_state": {"method": "r²SCAN+rVV10", "program": "our DFT code", "energy_above_hull_meV_per_atom": 66, "magnetic_order": "antiferromagnetic"}, "notes_on_the_results": {"notes": ["Part of Sn 5p lies far down, among the s bands, which pull its lower mark down to −12.5 eV, and can pull its centre too, which comes out at −3.89 eV, so neither is given as a value.", "Part of Sb 5p lies far down, among the s bands, which pull its lower mark down to −11.2 eV, and can pull its centre too, which comes out at −4.27 eV, so neither is given as a value.", "The remaining notes are on the crystal's structure and ground state.", "The ground state's band edges weren't searched for again with spin–orbit coupling, so its gap with that may be too wide.", "Calculated moments can open a gap as narrow as this crystal's in one that is really a metal, as r²SCAN's do in TaSe₂, though a real gap may also be wider."]}, "run_times": {"this_property": ["Our DFT code, r²SCAN+rVV10 single point with density of states (36 atoms, 48 k-points, 245-point k-mesh for the density of states, spin-polarised): 11 min on 16 vCPUs (AMD EPYC)."]}}